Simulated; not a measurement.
{"property": "capture of carriers at a defect's level", "host": "4H-SiC", "formula": "SiC", "space_group": "P6_3mc", "defect": "Ga on a site of Si next to a vacancy of Si", "symbol": "Ga_Si–v_Si", "level": "(-2/-3)", "lies_on": "the hexagonal site of Si and the quasi-cubic site of Si", "series": ["Capture at the levels of Ga_Si–v_Si in 4H-SiC", "Capture at the (-2/-3) level of Ga_Si in 4H-SiC, alone and with a neighbouring defect", "Capture at the (-2/-3) level of v_Si in 4H-SiC, alone and with a neighbouring defect"], "method": "Every value is calculated by DFT, and not measured, in our plane-wave PAW DFT code. Each is under its method's name: the screened hybrid HSE06; DD-r²SCAN, which is r²SCAN with a share of 1/ε∞ = 0.151 of unscreened exact exchange; the middle-range hybrid HISS; or plain r²SCAN, whose gap is too narrow. The cell has 160 sites, on r²SCAN's lattice, with a shifted 2×2×2 k-mesh and smooth cutoffs centred on 390 eV (HSE06, DD-r²SCAN, HISS and r²SCAN). Each charge's start came from a search of many sites, shapes and spins in r²SCAN and HSE06, on an earlier build. HSE06 relaxed those starts. To find two states that a downhill path joins, one charge's structure is then given the other charge and relaxed. Each method relaxed both states at those spins, and followed each along the line through the minima, with closed shells kept unpolarised. Lower electronic states were searched for at both minima's structures, and not at the other points. The points take a looser SCF tolerance than the default, which moved a test's energy by under 0.2 meV. Where the carrier leaves its orbital on the defect, the difference of the two curves is extended as a straight line. Levels have Kumagai and Oba's correction (Phys. Rev. B 89, 195205), and count from that method's own band edges. The ions beyond the cell are added, as a second vibration that a point charge displaces, to the relaxation energies, Huang–Rhys factors, light, barriers and cross-sections. Cross-sections follow Alkauskas, Yan and Van de Walle (Phys. Rev. B 90, 075202), on each method's anharmonic curves. All take HSE06's electron–phonon coupling with the bands within 26 meV of the edge, uncorrected for the cell's charge, and a point charge's Sommerfeld factor at HSE06's harmonic mean mass. That analysis is by our own code. There is no spin–orbit coupling, dispersion term, vibrational entropy or narrowing of the gap by vibrations.", "lab_check": {"result": "This kind missed most of the marks that were set before it was compared with measurements. Only its levels passed. The figures are HSE06's, mostly for Si, Ge and GaN, and no gate oxide or silicon nitride was checked.", "levels": "Passed in HSE06 and DD-r²SCAN, and missed in the other two. 55 of 57 were found, and missed by 0.13 eV on average (10% of the gap), and by up to 0.67. DD-r²SCAN's missed by 0.13, HISS's by 0.18 and r²SCAN's by 0.28. Differences within a host missed by 0.14 eV, which is 90% of their mean size, though those over 0.2 eV had the right sign in 93% of pairs. The only three in oxides (Ga₂O₃ and ZnO) were all about 0.4 eV too shallow (34 to 71% of their depth). HSE06's gaps of GaN and AlN are 8% too narrow, and the other hybrids' 5 to 16% too wide. Oxides' gaps may be further off.", "relaxation_energies": "Missed. 20 were too large by 0.17 eV on average (53% of the measured mean), as an offset and not a factor, and the other hybrids' were larger still. In GaN about 0.07 eV of that comes from how the measured ones are defined. Changes within a host were good to 28%, and those over 0.1 eV had the right sign in 96% of pairs. Ten phonon energies were 37% too low, largely as they leave out the ions beyond the cell.", "light": "Missed. All 16 energies were too low, by 0.45 eV on average (17%; DD-r²SCAN's missed by 12% and HISS's by 11%) and by up to 1.3 in ZnO, though changes over 0.2 eV within a host all had the right sign. Ten widths in GaN were within 11% on average, but their order was unreliable.", "cross_sections": "Missed badly. 30 of 44 got a value. The 16 that release under three times their relaxation energy were off by a median factor of 10, and by up to 10⁵. The other 14 were off by a median factor of about 6,000, and by up to 10¹⁰ or more, nearly all too low, as were all 7 at attractive centres.", "barriers": "Missed. The cross-sections' own had a value for only 11, which missed by 0.02 eV on average, or as much as their size. Of the 16 classical barriers on the curves, 8 were under 0.1 eV, and the rest were 0.12 to 2.3 eV. So a high barrier or a small cross-section here doesn't show that the real capture is slow."}, "known_error": "A random sample, of 69 levels of 25 defects, was repeated in HSE06 in a cell about twice as large, at one k-point. In gaps over 2 eV the levels moved by 0.3% of the gap on average, the relaxation energies by 1.5% of their mean and the barriers by 5% of theirs. In narrower gaps those were 1.3%, 7% and 27%, the last mostly in a few cases. Cross-sections typically moved under twofold, but at worst by over 10⁵ (in Ge). By the later, fuller set of those repeats, about one in nine distances between the minima, and one in seven Huang–Rhys factors, moved by 10% or more. Searching 26 crossings in all coordinates changed their barriers by about 20% of their mean, and lowered 5 by over 0.1 eV. In a small cell, VASP's HSE06 repeated 172 sums of the two relaxation energies to 0.3% of their mean in the wider gaps, and to 0.5% in the narrower. In one more it ended in another electronic state, and was 55% higher. A barrier that rests on an extended curve is rough. Searching 61 defects again, with three times the random moves, found a lower state at 7 of their 183 stable charges (4%).", "definitions": "Q is the mass-weighted distance along the straight line from the higher charge's minimum (x = 0) to the lower's (x = 1). A charge's relaxation energy is its energy at the other's structure above its own minimum. Its phonon energy is from the cell's curvature along Q about that minimum, and its Huang–Rhys factor counts the phonons in its relaxation. A barrier on the curves is the least classical energy at which the two states meet, with the carrier at its band's edge. Tunnelling or a crossing off the line can make a real activation energy far lower, and a repulsive centre's field adds to it. Marcus's is (released − λ)²/4λ, for the mean relaxation energy λ, where the two are within twofold. A capture is inverted if it releases more than the final charge's relaxation energy. Light's energies are vertical ones, between the level and that band's edge. They're given where they lie in the gap and both charges keep the carrier on the defect, and don't show that it glows. A width is at half height, for a Gaussian. It takes one vibration along the line for all those in the cell, and so is narrower than they would give wherever soft and stiff ones both take part. A cross-section is for direct capture by many phonons alone, into one final structure, and is the coefficient over √(3kT/m), with the density-of-states mass. It leaves out capture through excited or hydrogen-like states, other vibrations, Auger capture and light, so a real one can be far larger. The carrier is taken to be in its band, though many oxides trap holes by themselves. A host's atom between the sites, with an empty site beside it, has sometimes just swung aside by about 1 Å, with its bonds whole. A small v is a vacancy.", "notes_with_values_in_HSE06_unless_they_name_another_method": ["Some of these results are doubtful; see the notes after them."], "band_gap_eV": {"HSE06": 3.14, "DD-r²SCAN": 3.5, "HISS": 3.68, "r²SCAN": 2.61}, "level_above_valence_band_eV": {"HSE06": 2.66, "DD-r²SCAN": 2.83, "HISS": 3.01, "r²SCAN": 2.28}, "distance_between_the_minima_u½Å": {"HSE06": 0.7, "DD-r²SCAN": 0.72, "HISS": 0.75, "r²SCAN": 0.65}, "longest_move_of_an_atom_Å": {"HSE06": 0.05, "DD-r²SCAN": 0.06, "HISS": 0.06, "r²SCAN": 0.05}, "part_of_each_relaxation_energy_from_ions_beyond_the_cell_eV": 0.09, "states": [{"charge": -2, "net_spin_μB": 3, "structure_in_HSE06": "One Ga lies on a 4-fold site of Si, with 4 C at 1.95 to 2.02 Å. A 4-fold site of Si is empty, 3.04 Å from the Ga.", "relaxation_energy_eV": {"HSE06": 0.33, "DD-r²SCAN": 0.35, "HISS": 0.4, "r²SCAN": 0.29}, "phonon_energy_meV": {"HSE06": 63, "DD-r²SCAN": 64, "HISS": 67, "r²SCAN": 63}, "Huang_Rhys_factor": {"HSE06": 4.6, "DD-r²SCAN": 4.8, "HISS": 5.4, "r²SCAN": 4.0}}, {"charge": -3, "net_spin_μB": 2, "structure_in_HSE06": "One Ga lies on a 4-fold site of Si, with 4 C at 1.95 to 2.02 Å. A 4-fold site of Si is empty, 3.04 Å from the Ga.", "relaxation_energy_eV": {"HSE06": 0.32, "DD-r²SCAN": 0.35, "HISS": 0.41, "r²SCAN": 0.28}, "phonon_energy_meV": {"HSE06": 67, "DD-r²SCAN": 68, "HISS": 71, "r²SCAN": 66}, "Huang_Rhys_factor": {"HSE06": 4.2, "DD-r²SCAN": 4.6, "HISS": 5.2, "r²SCAN": 3.7}}], "electron_capture": {"reaction": "Ga_Si–v_Si(-2) + e⁻ → Ga_Si–v_Si(-3)", "centre": "repulsive", "energy_released_eV": {"HSE06": 0.48, "DD-r²SCAN": 0.68, "HISS": 0.67, "r²SCAN": 0.33}, "barrier_rests_on_an_extended_curve_in": "HSE06, DD-r²SCAN, HISS and r²SCAN", "barrier_on_the_curves_eV": {"HSE06": 0.02, "DD-r²SCAN": 0.09, "HISS": 0.04, "r²SCAN": 0.0}, "Marcus's_barrier_eV": {"HSE06": 0.02, "DD-r²SCAN": 0.08, "HISS": 0.05, "r²SCAN": 0.0}, "emitted_light_eV": {"HSE06": 0.16, "DD-r²SCAN": 0.33, "HISS": 0.26}, "absorbed_light_that_frees_the_carrier_eV": {"HSE06": 0.82, "DD-r²SCAN": 1.03, "HISS": 1.07, "r²SCAN": 0.62}, "direct_multiphonon_cross_section_at_300_K_cm²": {"HSE06": 5.6e-21, "DD-r²SCAN": 2.1e-21, "HISS": 3.9e-21, "r²SCAN": 6.8e-21}, "its_range_among_the_hybrids_in_decades": 0.4, "in_HSE06": {"coupling_eV_per_u½Å": 0.0045, "coupling_taken_at": "Ga_Si–v_Si(-3)", "Sommerfeld_factor_at_300_K": 0.00034, "coefficient_at_300_K_cm³_per_s": 1.1e-13, "cross_section_cm²": {"150 K": 4.9e-22, "450 K": 1.7e-20}, "its_activation_energy_near_300_K_eV": 0.08}}, "hole_capture": {"reaction": "Ga_Si–v_Si(-3) + h⁺ → Ga_Si–v_Si(-2)", "centre": "attractive", "energy_released_eV": {"HSE06": 2.66, "DD-r²SCAN": 2.83, "HISS": 3.01, "r²SCAN": 2.28}, "barrier_rests_on_an_extended_curve_in": "HISS and r²SCAN", "barrier_on_the_curves_eV": {"HSE06": "over 2.5", "DD-r²SCAN": "over 2.5", "HISS": "over 2.5", "r²SCAN": "over 2.5"}, "Marcus's_barrier_eV": {"HSE06": "over 2.5", "DD-r²SCAN": "over 2.5", "HISS": "over 2.5", "r²SCAN": "over 2.5"}, "emitted_light_eV": {"HSE06": 2.32, "DD-r²SCAN": 2.47, "HISS": 2.61, "r²SCAN": 1.99}, "its_width_at_0_K_eV": {"HSE06": 0.38, "DD-r²SCAN": 0.39, "HISS": 0.41, "r²SCAN": 0.37}, "absorbed_light_that_frees_the_carrier_eV": {"HSE06": 2.98, "DD-r²SCAN": 3.18, "HISS": 3.42, "r²SCAN": 2.56}, "doubts_on_the_cross_section": "In HSE06 the capture releases over three times its relaxation energy, where one vibration gives far too little, and other routes usually take over. An attractive centre often captures much faster through its hydrogen-like states.", "direct_multiphonon_cross_section_at_300_K_cm²": {"HSE06": "under 1e-24", "DD-r²SCAN": "under 1e-24", "HISS": "under 1e-24", "r²SCAN": "under 1e-24"}, "in_HSE06": {"coupling_eV_per_u½Å": 0.046, "coupling_taken_at": "Ga_Si–v_Si(-3)", "Sommerfeld_factor_at_300_K": 40.0}}, "agreement_between_methods": {"the_level_lies": {"in the gap's upper half": "HSE06, DD-r²SCAN, HISS and r²SCAN"}, "the_lower_barrier_on_the_curves_is": {"the electron's": "HSE06, DD-r²SCAN, HISS and r²SCAN"}, "the_electron's_capture_is": {"inverted": "HSE06, DD-r²SCAN, HISS and r²SCAN"}, "the_hole's_capture_is": {"inverted": "HSE06, DD-r²SCAN, HISS and r²SCAN"}, "range_of_λ_among_the_hybrids_as_percent_of_its_mean": 21}, "atoms_in_HSE06": {"orbital_that_takes_the_carrier": "By Löwdin's projections at x = 0.5 and one k-point, which can make like atoms differ, it has 37% on C6 (mostly p) and 31% on C5 (mostly p), and 5% on the half of the atoms that is furthest from the defect.", "bonds_and_near_distances_that_change_most_Å_from_-2_to_-3": ["Si1–C6 1.845 → 1.788", "C5–Si6 1.830 → 1.787", "C1–C7 3.362 → 3.404", "C6–Si5 1.827 → 1.786", "Si3–C6 1.830 → 1.789", "C5–Si4 1.831 → 1.800", "Si2–C5 1.828 → 1.798", "C5–C7 3.345 → 3.371", "C5–C6 3.343 → 3.368"], "shortest_distances_between_a_vacancy's_neighbours_Å": ["C–C 3.22 → 3.24 (3.08 in the perfect crystal)", "C–C 3.34 → 3.37 (3.08 in the perfect crystal)", "C–C 3.34 → 3.37 (3.08 in the perfect crystal)", "C–C 3.36 → 3.37 (3.08 in the perfect crystal)", "C–C 3.37 → 3.38 (3.08 in the perfect crystal)", "C–C 3.36 → 3.40 (3.08 in the perfect crystal)"], "columns": "atom | place at x = 0, in Å from the defect's middle | move to x = 1, in Å | moments at x = 0 and 1, in μB | Bader charges likewise", "nearest_atoms": ["Ga1 | 0.00 -0.88 -1.25 | 0.00 0.01 -0.01 | 0.04 0.04 | 1.33 1.33", "C1 | 0.00 -1.05 0.69 | 0.00 -0.02 -0.01 | 0.55 0.57 | -2.06 -2.04", "C2 | 0.00 0.98 -1.94 | -0.01 0.01 -0.01 | 0.03 0.03 | -2.64 -2.64", "C3 | 1.63 -1.83 -1.94 | 0.00 0.00 0.00 | 0.01 0.01 | -2.67 -2.67", "C4 | -1.63 -1.84 -1.94 | 0.00 0.00 0.00 | 0.01 0.01 | -2.67 -2.67", "C5 | 0.00 0.87 3.28 | 0.02 -0.01 0.01 | 0.40 0.09 | -2.45 -2.72", "C6 | -1.68 1.85 0.56 | 0.01 -0.01 -0.02 | 0.49 0.08 | -2.36 -2.73", "C7 | 1.69 1.85 0.56 | 0.02 0.01 -0.02 | 0.49 0.54 | -2.36 -2.30", "Si1 | -1.53 1.77 -1.28 | -0.01 0.01 0.04 | 0.05 0.01 | 2.88 2.88", "Si2 | 0.00 2.64 3.75 | 0.00 -0.04 -0.01 | 0.04 0.01 | 2.86 2.86", "Si3 | -3.06 0.86 1.24 | 0.04 0.03 -0.03 | 0.04 0.01 | 2.87 2.87", "Si4 | -1.53 -0.01 3.75 | 0.03 0.02 -0.01 | 0.04 0.01 | 2.86 2.86", "Si5 | -1.53 3.53 1.25 | -0.01 -0.05 -0.03 | 0.04 0.01 | 2.88 2.87", "Si6 | 1.53 -0.01 3.75 | -0.02 0.01 0.01 | 0.04 0.01 | 2.87 2.87"]}, "curves_in_HSE06": {"columns": "x | Q in u½Å | the cell's energy in eV above its own minimum, of Ga_Si–v_Si(-2) | of Ga_Si–v_Si(-3). Brackets mark a point that the curve leaves out, as one charge's electrons are changing their state there or before it, and a dash one that wasn't obtained.", "points": ["-3.46 | -2.43 | 2.594 | –", "-2.51 | -1.76 | 1.394 | –", "-1.62 | -1.14 | 0.591 | –", "-0.76 | -0.54 | 0.135 | (0.498)", "0.00 | 0.00 | 0.000 | (0.232)", "0.25 | 0.18 | 0.015 | 0.139", "0.50 | 0.35 | 0.060 | 0.063", "0.75 | 0.53 | 0.136 | 0.016", "1.00 | 0.70 | 0.245 | 0.000", "1.74 | 1.22 | 0.759 | 0.149", "2.47 | 1.73 | 1.569 | 0.613", "3.20 | 2.24 | 2.683 | 1.412", "3.94 | 2.77 | 4.154 | 2.613"]}, "host_crystal": {"primitive_cell_Å": ["3.0779 0.0000 0.0000", "-1.5390 2.6655 0.0000", "0.0000 0.0000 10.0772"], "supercell_matrix": [[0, 4, 0], [2, -1, -1], [-5, -2, 0]], "nearest_image_Å": 12.3, "means_over_directions_in_r²SCAN": {"optical_permittivity": 6.64, "static_permittivity": 10.0, "mean_longitudinal_optical_phonon_meV": 121}, "masses_of_one_band_and_valley_in_HSE06": {"electron": {"density_of_states": 0.35, "harmonic_mean": 0.34}, "hole": {"density_of_states": 1.6, "harmonic_mean": 0.68}}}, "notes_on_the_results": {"notes_with_values_in_HSE06_unless_they_name_another_method": ["In the search for starts Ga_Si–v_Si(-3) had another spin within 0.1 eV, so its spin is undecided.", "In the search for starts this pair at -2 and -3 lay above its separated parts at every Fermi level, so there it isn't bound, and would last only while they can't move.", "When the lowest Ga_Si–v_Si(-2) was given an electron, it relaxed to a state 0.09 eV above the lowest Ga_Si–v_Si(-3), which lies on the hexagonal site of Si and the quasi-cubic site of Si.", "In HSE06 the carrier changes its orbital on the defect between the minima. The curves keep to one orbital, so barriers beyond that change are less sure."]}, "run_times": ["HSE06 relaxation and search for lower electronic states in our DFT code, 4 runs (159 atoms): 22 to 58 s each on one H100.", "HSE06 in our DFT code: both charges' relaxations, the points of both curves, and the searches for lower electronic states (159 atoms): 220 s on one H100.", "HSE06 relaxation of the perfect supercell, and band edges in the primitive cell, in our DFT code (160 atoms): 12 s on one H200.", "HSE06 electron–phonon couplings with the band edges in our DFT code (159 atoms): 147 s on one H100.", "DD-r²SCAN in our DFT code: both charges' relaxations, the points of both curves, and the searches for lower electronic states (159 atoms): 233 s on one H100.", "DD-r²SCAN relaxation of the perfect supercell, and band edges in the primitive cell, in our DFT code (160 atoms): 15 s on one H100.", "HISS in our DFT code: both charges' relaxations, the points of both curves, and the searches for lower electronic states (159 atoms): 257 s on one H100.", "HISS relaxation of the perfect supercell, and band edges in the primitive cell, in our DFT code (160 atoms): 33 s on one H200.", "r²SCAN in our DFT code: both charges' relaxations, the points of both curves, and the searches for lower electronic states (159 atoms): 1,078 s on 32 vCPUs (AMD EPYC 9755).", "r²SCAN relaxation of the perfect supercell, and band edges in the primitive cell, in our DFT code (160 atoms): 17 s on 32 vCPUs (AMD EPYC)."]}